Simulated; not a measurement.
{"formula": "Y2SnSe", "space_group": "I4_1/amd", "property": "orbital make-up of the electronic states", "method": {"name": "r²SCAN+rVV10, with Löwdin's projections of the states", "program": "our DFT code", "known_error": "In our tests on 61 crystals, our DFT code and VASP agreed within 0.05 eV on a centre and 1 point on a share nine times in ten, but another choice of orbitals often changes a share by 10 to 60% of itself, and typically moves a centre by 0.1 eV, or by 0.3 for an early metal's d and 0.7 for a metal's p."}, "notes": ["Our DFT code projects the states on free atoms' orbitals, made orthogonal by Löwdin's method, and our own script averages over energy, so counts and shares are approximate.", "A shell's centre is the mean energy of the middle 80% of its filled states, over all its element's atoms, and its marks are the means around their 10% and 90% points. Its count includes its share of the bonds, so a formally empty shell has one too.", "Energies are from the Fermi level, and states are counted down to −17 eV. A shell may have gaps between its marks, so its centre is a mean and needn't be a level. Weight in a distant band can pull a mark far out, and the centre too.", "Densities of states are of both spins, and are converged to about 5%, except beside narrow peaks and in dips. Those at the Fermi level are averaged over about 0.1 eV, so beside a steep edge they take in its tail.", "The rest of the states lies in shells that aren't named, such as most elements' outer s, or in no orbital, as between the atoms. Most metals' empty p shells aren't projected on, so their neighbours' counts and shares take in part of that weight.", "The d shell of Y is wide enough to take in part of the neighbours' states, so its weight in the filled states and at the Fermi level can be too high.", "These states are calculated without spin–orbit coupling, which would split Se 4p and Sn 5p."], "structure": {"origin_choice": 2, "cell": {"a": 6.006, "c": 11.974}, "sites": [["Y", "8e", 0, 0.25, 0.1285], ["Sn", "4a", 0, 0.75, 0.125], ["Se", "4b", 0, 0.25, 0.375]], "relaxed_in": "r²SCAN+rVV10", "starting_structure": "a calculated one from the Alexandria database"}, "values": {"filled_shells": {"Y 4d": {"electrons_per_atom": 2.0, "centre_eV": -2.57, "lower_mark_eV": null, "upper_mark_eV": -0.6}, "Sn 5s": {"electrons_per_atom": 1.4, "centre_eV": -7.18, "lower_mark_eV": -7.7, "upper_mark_eV": -5.7}, "Sn 5p": {"electrons_per_atom": 3.2, "centre_eV": -1.49, "lower_mark_eV": -3.2, "upper_mark_eV": -0.6}, "Se 4p": {"electrons_per_atom": 4.7, "centre_eV": -4.18, "lower_mark_eV": -4.9, "upper_mark_eV": -3.1}}, "states_at_the_fermi_level_per_eV_per_atom": 0.17, "mean_states_per_eV_per_atom_in_ranges_from_the_fermi_level": {"−1.5 to 0 eV": 0.56, "−0.3 to 0 eV": 0.17, "0 to 0.3 eV": 0.15, "0 to 1.5 eV": 0.3}, "shares_at_the_fermi_level_percent": {"Y 4d": 60, "Sn 5p": 30, "Se 4p": 6, "the rest": 4}, "states_at_the_fermi_level_per_eV_per_atom_of_its_element": {"Y 4d": 0.2, "Sn 5s": 0.001, "Sn 5p": 0.2, "Se 4p": 0.04}}, "ground_state": {"method": "r²SCAN+rVV10", "program": "our DFT code", "energy_above_hull_meV_per_atom": 2, "magnetic_order": "none"}, "notes_on_the_results": {"notes": ["Part of Y 4d lies far down, among the s bands, which pull its lower mark down to −7.5 eV, so that isn't given as a value.", "Within 1.5 eV of the Fermi level the density of states, per eV and atom and averaged over about 0.1 eV, is highest (0.81) at −1.15 eV. It stays above half of that from −2.38 to −0.38 eV, which reaches beyond those 1.5 eV. Within 1.5 eV of the Fermi level it is lowest (0.14) at +0.20 eV."]}, "run_times": {"this_property": ["Our DFT code, r²SCAN+rVV10 single point with density of states (8 atoms, 7×7×7 k-mesh, 12×12×12 k-mesh for the density of states): 16 s on 16 vCPUs (AMD EPYC)."]}}